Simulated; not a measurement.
{"formula": "TiRh", "space_group": "P4/mmm", "property": "sound speeds, the Debye temperature, and rough estimates of the thermal conductivity", "method": {"name": "Christoffel's equation for sound, starting from the crystal as relaxed in BEEF-vdW", "program": "VASP 6.6.1", "run_in": "BEEF-vdW", "by_quantity": ["Debye temperature, longitudinal speed of sound, transverse speed of sound: BEEF-vdW, from the elastic constants"], "in_general": "The elastic constants, from strained cells in the ground state's own method, give the speeds and the Debye temperature. Cahill's model gives the conductivity of a glass, and Slack's formula a rough one for the crystal, with no scattering calculated and the anharmonicity guessed from Poisson's ratio. In our test on 51 measured crystals, with r²SCAN's elastic constants, Slack's was typically off by a factor of 2.6, either way. The ground state's own program gives the stresses. Our own scripts fit the elastic constants to them, and apply the published formulas."}, "structure": {"cell": {"a": 2.976, "c": 3.412}, "sites": [["Ti", "1a", 0, 0, 0], ["Rh", "1d", 0.5, 0.5, 0.5]], "relaxed_in": "BEEF-vdW", "starting_structure": "a calculated one from the Materials Project"}, "values": {"longitudinal_sound_speed_of_a_polycrystal_in_km/s": 5.46, "shear_sound_speed_of_a_polycrystal_in_km/s": 2.39, "Debye_mean_of_the_sound_speeds_in_km/s": 2.7, "highest_sound_speed_in_any_direction_in_km/s": 5.52, "lowest_sound_speed_in_any_direction_in_km/s": 2.22, "acoustic_impedance_of_a_polycrystal_in_MRayl": 45.3, "Debye_temperature_from_the_elastic_constants_in_K": 325, "least_lattice_thermal_conductivity_at_300_K_by_Cahill's_model_in_W/(m_K)": 0.83, "lattice_thermal_conductivity_at_300_K_by_Slack's_formula_in_W/(m_K)": null}, "notes_on_the_results": {"notes": ["Sound, from the elastic constants by VASP's BEEF-vdW: in a polycrystal 5.46 km/s lengthwise and 2.39 in shear, from a bulk modulus of 184 GPa, a shear modulus of 47.4 GPa and a density of 8.29 g/cm³. Its acoustic impedance is 45.3 MRayl.", "The three waves' speeds in km/s are 5.50, 2.43 and 2.34 along a; 5.40, 2.43 and 2.43 along c. Over all directions they range from 2.22 to 5.52.", "Debye temperature: 325 K, from a mean speed of 2.70 km/s, which is over the single crystal's directions and weights the slowest waves most.", "Cahill's model gives 0.83 W/(m K) at 300 K for the conductivity that its lattice would have as a glass, which is roughly the least that it could have.", "In BEEF-vdW it is a metal, whose electrons carry and scatter heat, so Slack's estimate is left out."]}, "run_times": {"this_calculation": ["The learned potential PET-OMat, finite-difference Hessian to precondition DFT's relaxation, 4 runs (2 atoms): 1 s each on 4 vCPUs (AMD EPYC), summing to 4 s.", "VASP, BEEF-vdW relaxation in a fixed cell for the elastic constants, 4 runs (2 atoms, 17,496 k-points, 1 step): 3.0 to 16 min each on 16 vCPUs, summing to 35 min.", "Together these used 9.4 vCPU-hours."]}}